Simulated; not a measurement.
{"material": "amorphous SiO₂/largely crystalline HfO₂ with an oxide layer of 50% Sr and 50% V", "family": "dipole layers between amorphous silica and largely crystalline hafnia", "design": {"dopant": "V", "codopant": "Sr", "share": 50}, "added_cations_1e14_per_cm2": {"Sr": 3.63, "V": 3.63}, "method": "Learned potentials made this structure. NEP89 quenched the two films, and PET-MAD relaxed them, and then, with every mass set to 25 u, melted the middle of the stack at 5000 K, held it at 3200 K for 4.5 ps, cooled it to 1400 K in 9 ps and then to 100 K, and relaxed it. r²SCAN at 500 eV (PAW, Γ point, dipole correction) then relaxed it for up to 12 steps, towards 0.12 eV/Å. Atoms tagged 0 stayed where the potentials put them, and those tagged 2 moved as one body. The undoped stacks' and crystalline oxides' values were calculated beforehand in the DFT code, with the same PAW files. A threshold shift is the vacuum step of a blank, which is the same stack with a layer of HfO₂, less this stack's.", "check_against_measurements": "This method missed its check: for six elements, differences between mean shifts were 0.32 V off, where 0.25 was allowed and predicting no change gives 0.44. That supports a large change's direction, and not its size. The other quantities are unchecked. Measured with Sr alone, in other stacks: the most negative of five caps of unknown dose (Kirsch et al., Applied Physics Letters, 2008), whose shifts were 0.25 to 0.6 V in size (Sivasubramani et al., VLSI Symposium 2007). No measured shift was compared for V.", "limits": "There is no silicon channel, gate metal or fixed charge, and the layer was put at the interface by hand. The potentials have no explicit long-range electrostatics. PET-MAD's energies favour large dipoles more than r²SCAN's do, so it probably exaggerates differences between layers. The slab's free faces can set its gap. The melt's height is fixed by an assumed volume for each oxide, which the added thickness mostly repeats.", "note": "This is one small glass. Its step scatters from glass to glass by 0.6 to 1.2 V, depending on the layer, so only the mean of many is a prediction. A state's shares are as the DFT code divides it among the atoms, and another division would give other shares.", "zero_of_the_shifts": "The blank only adds HfO₂ to HfO₂, which should shift nothing, yet its vacuum step lies 0.26 ± 0.05 V from that of the stack with no layer, for an unknown cause. So the zero of these shifts is unsure by about that much, and those from the blank were mostly more negative than the measured ones.", "threshold_shift_of_all_cells_V": {"mean": -0.648, "standard_error": 0.08, "cells": 126, "mean_from_the_stack_with_no_layer": -0.387}, "r2SCAN": {"vacuum_step_hafnia_less_silica_eV": -0.095, "slab_gap_eV": 2.042, "highest_filled_state_shares": {"Si": 0.0, "O": 0.95, "Hf": 0.05, "Sr": 0.0, "V": 0.0}, "lowest_empty_state_shares": {"Si": 0.01, "O": 0.27, "Hf": 0.03, "Sr": 0.0, "V": 0.69}, "threshold_shift_V": -1.689, "largest_force_left_eV_per_angstrom": 0.095, "dopants": {"Sr": {"effective_coordination_number": 5.37, "oxygen_bond_angstrom": 2.489, "share_of_its_oxygens_on_Si": 0.43, "share_of_its_oxygens_on_Hf": 0.52}, "V": {"effective_coordination_number": 3.81, "oxygen_bond_angstrom": 1.712, "share_of_its_oxygens_on_Si": 0.24, "share_of_its_oxygens_on_Hf": 0.59}}, "Si_O_Si_bridges": 43, "oxygens_on_one_Si": 10, "O_O_bonds": 0}, "structure_from_the_learned_potentials": {"cell_angstrom": [10.5, 10.5, 30.0], "elements": "Si Si Si O O Si O Si O O O O O Si O Si O Si O O O Si O O Si O O O O O Si Si Si O Si Si O Si O O O O Si O Si O O O O O Si Si O O O Si Si O O O Si O O Si O O O O O O O O O O Hf O Hf Hf Hf O O Hf O O O O O O Hf Hf O Hf Hf O O Hf Hf O O Hf Hf Hf O O O Hf O Hf O Hf Hf O O O O O Hf O O Hf O O O O O O O O O O Hf O O O O O Hf O O Hf O O O Hf Sr O O O O O Sr O O Sr V O O O O V O O V V O Sr", "tags": "0111111110000101010111011111001000110011111001111100000000010000100101112111222211211221122121221212212121112212111211221111212112112221212222211111111111111111111111", "positions_angstrom": [[6.223, 4.49, 6.781], [6.109, 4.26, 9.886], [8.507, 2.655, 10.622], [4.509, 1.601, 15.38], [10.063, 6.317, 15.633], [1.441, 5.61, 10.728], [1.194, 4.849, 9.316], [9.659, 5.68, 14.182], [0.313, 4.698, 13.754], [4.187, 0.811, 6.13], [7.568, 8.087, 6.232], [6.368, 3.982, 8.309], [7.666, 4.291, 6.033], [5.486, 7.83, 13.002], [9.73, 7.758, 7.713], [3.44, 1.368, 14.213], [4.166, 2.169, 8.325], [7.439, 0.855, 12.43], [9.373, 4.705, 7.968], [8.681, 1.891, 12.034], [3.627, 2.272, 12.801], [2.666, 8.999, 13.132], [4.89, 8.663, 6.586], [6.28, 9.249, 16.709], [9.41, 7.02, 11.552], [5.777, 5.808, 10.094], [8.103, 7.003, 10.607], [7.193, 10.446, 11.086], [3.679, 10.112, 8.424], [10.27, 10.38, 7.441], [7.503, 0.174, 9.502], [9.988, 9.17, 8.455], [6.169, 7.696, 7.041], [6.127, 0.39, 8.606], [6.56, 7.219, 10.169], [4.79, 2.147, 11.673], [9.416, 6.224, 5.684], [9.2, 7.764, 6.178], [9.981, 3.252, 10.38], [2.258, 4.803, 11.814], [6.007, 8.95, 14.018], [10.259, 8.374, 11.256], [1.26, 8.527, 10.6], [8.571, 9.499, 9.132], [10.389, 3.931, 8.98], [5.9, 8.0, 11.434], [8.218, 1.639, 9.408], [7.492, 3.887, 10.657], [2.028, 7.11, 10.496], [8.399, 8.787, 15.452], [9.216, 4.729, 6.337], [3.746, 9.859, 6.804], [6.428, 7.874, 8.665], [5.076, 3.48, 6.176], [2.205, 9.547, 6.263], [0.645, 10.102, 6.108], [0.906, 2.618, 6.438], [0.977, 9.071, 9.075], [0.717, 1.18, 5.636], [4.976, 3.425, 10.701], [3.995, 2.358, 6.704], [5.842, 6.102, 6.743], [2.51, 2.918, 6.312], [4.596, 0.791, 9.087], [4.399, 0.92, 10.673], [0.59, 2.769, 8.058], [10.373, 3.712, 5.761], [2.122, 9.446, 11.626], [10.183, 8.895, 5.412], [5.936, 6.361, 13.628], [2.741, 4.062, 16.051], [3.855, 7.844, 12.996], [9.581, 4.611, 22.765], [5.745, 1.356, 18.342], [7.366, 8.502, 18.293], [0.694, 5.794, 20.836], [0.832, 0.476, 23.058], [6.081, 8.384, 24.155], [2.577, 3.138, 24.158], [6.081, 9.858, 22.766], [8.968, 7.1, 18.073], [9.007, 5.194, 17.004], [6.081, 1.886, 22.573], [2.133, 3.453, 20.334], [7.353, 1.071, 16.083], [4.329, 1.841, 24.53], [0.831, 1.846, 24.53], [7.624, 3.468, 17.401], [9.542, 10.253, 20.032], [9.581, 3.14, 24.158], [2.582, 9.861, 22.772], [6.922, 4.663, 19.24], [6.078, 3.137, 24.157], [5.798, 4.004, 15.177], [0.831, 7.094, 24.531], [9.584, 8.389, 24.159], [1.428, 2.444, 16.54], [2.581, 1.888, 22.572], [0.092, 0.898, 16.421], [4.331, 0.474, 23.057], [4.329, 5.723, 23.051], [5.866, 2.354, 16.69], [6.084, 7.135, 22.568], [3.358, 7.65, 19.95], [7.827, 1.842, 24.529], [5.326, 7.59, 20.508], [0.422, 8.52, 19.908], [2.49, 1.47, 20.13], [7.832, 7.091, 24.524], [0.83, 5.728, 23.055], [6.128, 1.138, 20.248], [0.827, 4.288, 24.584], [6.722, 3.073, 20.227], [2.545, 10.137, 19.095], [4.506, 5.627, 20.94], [4.33, 4.282, 24.579], [8.974, 1.619, 17.274], [6.242, 6.732, 19.011], [9.587, 1.89, 22.574], [2.582, 8.387, 24.157], [10.213, 3.487, 16.835], [2.689, 5.488, 18.363], [7.9, 0.483, 20.957], [1.837, 8.066, 17.609], [7.829, 4.284, 24.58], [7.827, 5.752, 20.92], [9.583, 9.861, 22.771], [9.542, 1.632, 19.135], [9.019, 4.868, 19.014], [6.08, 4.608, 22.765], [9.435, 6.79, 20.137], [1.58, 8.274, 14.037], [4.332, 7.089, 24.524], [2.58, 7.138, 22.571], [9.592, 7.14, 22.572], [7.847, 0.161, 13.759], [7.83, 5.723, 23.053], [4.264, 0.837, 20.895], [2.578, 4.61, 22.769], [7.831, 0.473, 23.058], [4.333, 9.531, 24.582], [7.83, 9.533, 24.583], [0.833, 9.536, 24.588], [2.614, 5.343, 20.325], [10.084, 3.321, 20.643], [5.973, 9.292, 19.678], [9.104, 6.82, 13.138], [8.286, 4.797, 14.582], [8.382, 8.481, 20.194], [0.779, 0.684, 20.888], [2.544, 5.869, 14.109], [6.123, 1.815, 12.514], [8.716, 10.045, 18.111], [0.995, 2.855, 12.507], [6.639, 5.396, 14.956], [3.371, 10.322, 13.742], [2.331, 2.01, 18.168], [4.212, 6.216, 16.132], [7.099, 6.045, 16.452], [7.102, 9.72, 15.256], [5.134, 4.134, 17.859], [10.357, 5.792, 11.162], [3.754, 4.984, 17.108], [2.049, 8.568, 19.154], [1.955, 1.852, 14.636], [0.236, 8.846, 15.994]]}, "structure_after_r2SCAN": {"cell_angstrom": [10.5, 10.5, 30.0], "elements": "Si Si Si O O Si O Si O O O O O Si O Si O Si O O O Si O O Si O O O O O Si Si Si O Si Si O Si O O O O Si O Si O O O O O Si Si O O O Si Si O O O Si O O Si O O O O O O O O O O Hf O Hf Hf Hf O O Hf O O O O O O Hf Hf O Hf Hf O O Hf Hf O O Hf Hf Hf O O O Hf O Hf O Hf Hf O O O O O Hf O O Hf O O O O O O O O O O Hf O O O O O Hf O O Hf O O O Hf Sr O O O O O Sr O O Sr V O O O O V O O V V O Sr", "tags": "0111111110000101010111011111001000110011111001111100000000010000100101112111222211211221122121221212212121112212111211221111212112112221212222211111111111111111111111", "positions_angstrom": [[6.223, 4.49, 6.781], [6.045, 4.258, 9.884], [8.442, 2.674, 10.611], [4.094, 1.723, 15.331], [9.584, 6.408, 15.654], [1.333, 5.634, 10.745], [1.161, 4.878, 9.32], [9.384, 5.725, 14.197], [0.093, 4.778, 13.832], [4.187, 0.811, 6.13], [7.568, 8.087, 6.232], [6.368, 3.982, 8.309], [7.666, 4.291, 6.033], [5.246, 7.972, 12.868], [9.73, 7.758, 7.713], [3.088, 1.431, 14.152], [4.166, 2.169, 8.325], [7.378, 0.869, 12.464], [9.373, 4.705, 7.968], [8.594, 1.941, 12.041], [3.445, 2.243, 12.728], [2.424, 9.061, 13.103], [4.89, 8.663, 6.586], [5.583, 9.513, 16.522], [9.295, 7.052, 11.541], [5.679, 5.802, 10.076], [7.955, 7.019, 10.659], [7.189, 10.464, 11.099], [3.679, 10.112, 8.424], [10.27, 10.38, 7.441], [7.496, 0.17, 9.515], [9.988, 9.17, 8.455], [6.169, 7.696, 7.041], [6.127, 0.39, 8.606], [6.436, 7.227, 10.162], [4.694, 2.127, 11.689], [9.416, 6.224, 5.684], [9.2, 7.764, 6.178], [9.921, 3.263, 10.358], [2.101, 4.802, 11.841], [5.753, 9.159, 13.806], [10.148, 8.39, 11.196], [1.171, 8.55, 10.604], [8.571, 9.499, 9.132], [10.389, 3.931, 8.98], [5.673, 8.091, 11.299], [8.195, 1.643, 9.404], [7.434, 3.906, 10.653], [1.936, 7.13, 10.562], [7.821, 8.87, 15.676], [9.216, 4.729, 6.337], [3.746, 9.859, 6.804], [6.428, 7.874, 8.665], [5.076, 3.48, 6.176], [2.205, 9.547, 6.263], [0.645, 10.102, 6.108], [0.906, 2.618, 6.438], [0.977, 9.071, 9.075], [0.717, 1.18, 5.636], [4.929, 3.405, 10.709], [3.995, 2.358, 6.704], [5.842, 6.102, 6.743], [2.51, 2.918, 6.312], [4.596, 0.791, 9.087], [4.376, 0.898, 10.666], [0.59, 2.769, 8.058], [10.373, 3.712, 5.761], [1.959, 9.552, 11.592], [10.183, 8.895, 5.412], [5.708, 6.508, 13.454], [2.282, 4.203, 15.916], [3.623, 7.945, 12.917], [8.747, 4.8, 22.635], [5.149, 1.515, 18.189], [6.677, 8.686, 18.151], [-0.092, 5.963, 20.725], [-0.002, 0.665, 22.928], [5.246, 8.574, 24.025], [1.742, 3.327, 24.028], [5.246, 10.047, 22.636], [8.213, 7.229, 18.03], [8.472, 5.321, 16.998], [5.246, 2.075, 22.443], [1.328, 3.604, 20.193], [6.859, 1.237, 15.942], [3.494, 2.03, 24.4], [-0.004, 2.035, 24.4], [7.114, 3.626, 17.254], [8.77, 10.427, 19.95], [8.746, 3.329, 24.028], [1.748, 10.05, 22.642], [6.234, 4.87, 19.127], [5.243, 3.326, 24.027], [5.357, 4.122, 14.904], [-0.004, 7.283, 24.401], [8.749, 8.578, 24.029], [0.918, 2.616, 16.401], [1.747, 2.078, 22.442], [-0.409, 1.058, 16.291], [3.496, 0.664, 22.927], [3.494, 5.912, 22.921], [5.382, 2.548, 16.592], [5.249, 7.324, 22.438], [2.573, 7.871, 19.803], [6.992, 2.031, 24.399], [4.569, 7.749, 20.327], [-0.369, 8.672, 19.872], [1.699, 1.622, 19.999], [6.997, 7.281, 24.394], [-0.004, 5.917, 22.925], [5.347, 1.335, 20.117], [-0.008, 4.478, 24.454], [5.936, 3.277, 20.079], [1.604, 10.329, 18.905], [3.691, 5.816, 20.807], [3.495, 4.472, 24.449], [8.467, 1.778, 17.153], [5.462, 6.893, 18.81], [8.752, 2.08, 22.444], [1.747, 8.576, 24.027], [9.714, 3.639, 16.802], [2.038, 5.588, 18.266], [7.105, 0.692, 20.813], [0.95, 8.15, 17.526], [6.994, 4.473, 24.45], [6.972, 5.989, 20.783], [8.749, 10.05, 22.641], [8.915, 1.794, 19.025], [8.347, 5.023, 18.997], [5.245, 4.797, 22.635], [8.665, 6.982, 20.084], [1.292, 8.291, 13.904], [3.498, 7.279, 24.394], [1.745, 7.327, 22.441], [8.757, 7.329, 22.442], [7.807, 0.173, 13.792], [6.995, 5.912, 22.923], [3.462, 1.019, 20.736], [1.743, 4.8, 22.639], [6.996, 0.662, 22.928], [3.498, 9.72, 24.452], [6.995, 9.722, 24.453], [-0.002, 9.726, 24.458], [1.815, 5.484, 20.221], [9.341, 3.467, 20.565], [5.207, 9.443, 19.502], [8.989, 6.908, 13.125], [7.981, 4.812, 14.369], [7.583, 8.669, 20.069], [-0.008, 0.851, 20.796], [2.323, 5.956, 14.032], [6.019, 1.783, 12.544], [8.012, 10.24, 18.032], [0.722, 2.942, 12.517], [6.342, 5.419, 14.701], [3.054, 10.361, 13.802], [1.781, 2.217, 18.034], [3.598, 6.444, 16.137], [6.633, 6.098, 16.204], [6.638, 9.89, 15.236], [4.597, 4.306, 17.696], [10.236, 5.815, 11.138], [3.172, 5.159, 17.045], [1.217, 8.727, 19.037], [1.593, 1.923, 14.525], [-0.255, 9.035, 15.647]]}, "run_times": ["melt and quench of 2 cells with the learned potential PET-MAD, 64 runs (166 atoms): 2,007 to 5,670 s each on 4 vCPUs (AMD EPYC, Intel Xeon).", "r²SCAN relaxation, 128 runs (166 atoms): 115 to 1,144 s each on 16 vCPUs (AMD EPYC, Intel Xeon).", "HSE06 single point, 4 runs (166 atoms): 723 to 1,045 s each on 16 vCPUs (AMD EPYC, Intel Xeon)."]}